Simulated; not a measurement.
{"formula": "GaTi4Se8", "space_group": "F-43m", "property": "relaxed structure and formation energy", "method": {"name": "r²SCAN", "program": "dft", "known_error": "On compounds other than oxides and halides in our tests, it missed measured formation enthalpies by 0.06 eV per atom and volumes by 1.6% on average. Its competing phases and elements may have used any of our builds. Put on one zero, their energies agreed within 0.13 meV per atom in nine of ten, but about one magnetic run in fifty ended in another state."}, "notes": ["A learned potential took the relaxation's first steps, and DFT finished it. No distortion of lower symmetry was looked for, except any that an order of spins or orbitals brings, so the crystal may be unstable against one.", "The hull is built from a list of measured and predicted phases of these elements, in the same method. Most of those were relaxed by a learned potential and then loosely by DFT, which in a few left the potential's cell as it was.", "In our tests the cohesive energies of 22 transition metals missed by 0.4 eV per atom on average, and a compound carries its elements' errors in proportion.", "A label such as Se1 counts that element's sites, in the structure's order.", "Our list of phases has no other structure of this formula, so none was compared.", "Without a U, r²SCAN can turn an insulating sulfide or selenide with moments into a metal, as r²SCAN did GaV₄S₈ in our tests, though most such metals had no gap in HSE06 either.", "r²SCAN can give a metal moments that are too large, or that the real one lacks, and can choose the wrong order."], "caution": "Some of these results are doubtful; see the notes after them.", "structure": {"cell": {"a": 10.494}, "sites": [["Ga", "4a", 0, 0, 0], ["Ti", "16e", 0.3895, 0.3895, 0.3895], ["Se", "16e", 0.1338, 0.1338, 0.1338], ["Se", "16e", 0.6267, 0.6267, 0.6267]], "relaxed_in": "r²SCAN", "before_relaxation": {"source": "a calculated one, made by putting other elements into a structure from the Materials Project or the Crystallography Open Database and relaxing it with the learned potential PET-OMat", "space_group": "F-43m", "cell": {"a": 10.549}, "sites": [["Ga", "4a", 0, 0, 0], ["Ti", "16e", 0.3908, 0.3908, 0.3908], ["Se", "16e", 0.1352, 0.1352, 0.1352], ["Se", "16e", 0.6277, 0.6277, 0.6277]]}}, "values": {"formation_energy_eV_per_atom": -1.233, "energy_above_hull_meV_per_atom": 0, "cohesive_energy_eV_per_atom": 4.45, "band_gap_eV": 0.0, "states_at_fermi_level_per_eV_per_atom": 0.2, "unenhanced_sommerfeld_coefficient_mJ_per_K2_per_mol_of_atoms": 0.48, "density_g_per_cm3": 5.13, "volume_Å3_per_atom": 22.22, "magnetic_order": "antiferromagnetic", "kind_of_order_is_decided_in_this_method": true, "net_moment_μB_per_formula_unit": 0.0, "dimensions_of_bonding": 3, "is_polar": false, "nearest_neighbours_Å": {"Ga–Se": 2.43, "Ti–Se": 2.5}, "neighbours": {"Ga": "4 Se at 2.43 Å [GaSe₄ tetrahedron]", "Ti": "6 Se (3 at 2.50 and 3 at 2.71 Å) and 3 Ti at 3.28 Å [TiSe₆ octahedron, angles 79 to 98°]", "Se1": "1 Ga at 2.43 Å and 3 Ti at 2.71 Å", "Se2": "3 Ti at 2.50 Å"}, "lowest_mixture_of_other_formulas": [{"formula": "Ti13Se24", "space_group": "P-1", "share_of_atoms": 0.534, "formation_energy_eV_per_atom": -1.317, "structure_is_by_analogy": true}, {"formula": "Ti5Se8", "space_group": "C2/m", "share_of_atoms": 0.312, "formation_energy_eV_per_atom": -1.353, "structure_is_by_analogy": true}, {"formula": "GaSe", "space_group": "P6_3/mmc", "share_of_atoms": 0.154, "formation_energy_eV_per_atom": -0.693, "structure_is_from": "the Materials Project"}], "energy_above_that_mixture_meV_per_atom": 0}, "notes_on_the_results": {"notes": ["The states at the Fermi level are averaged over about 0.1 eV. Its bands overlap so little that this average may be what gives it most of them, so they and the Sommerfeld coefficient are only rough.", "Through its 4 Se, Ga shares corners with 12 Ti. Through its 6 Se, Ti shares edges with 6 Ti, and corners with 3 Ga.", "The formation energy is relative to α-Ga, ω-Ti (lower in r²SCAN than its usual form) and trigonal Se.", "The relaxed crystal is itself among the listed phases, one built by analogy with a form of GaTi₄S₈.", "It has no gap, as the valence and conduction bands overlap, by at least 0.13 eV."]}, "run_times": {"relaxation_and_ground_state": ["The learned potential PET-MAD, first guess at the structure, which DFT may not use (13 atoms): 15 s on 4 vCPUs (AMD EPYC).", "r²SCAN single point, 7 runs (13 atoms): from 12 s (5×5×5 k-mesh, light settings) to 55 s (5×5×5 k-mesh, spin-polarised, light settings) on 4 vCPUs (AMD EPYC), summing to 3.3 min.", "r²SCAN single point, 6 runs (spin-polarised): from 16 s (13 atoms, 432 k-points) to 62 s (26 atoms, 216 k-points) on 16 vCPUs (AMD EPYC), summing to 3.0 min.", "r²SCAN relaxation, 2 runs (spin-polarised, 6 steps): 17 s (13 atoms, 5×5×5 k-mesh) and 60 s (26 atoms, 64 k-points) on 16 vCPUs (AMD EPYC).", "r²SCAN single point with band energies, 2 runs (26 atoms, 216 k-points, spin-polarised): 62 s (bands at 12 k-points) and 1.9 min (bands at 66 k-points) on 16 vCPUs (AMD EPYC).", "Together these used 2.2 vCPU-hours."]}}